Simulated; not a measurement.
{"formula": "Zr6IrPd5", "space_group": "Immm", "property": "orbital make-up of the electronic states", "method": {"name": "r²SCAN, with Löwdin's projections of the states", "program": "our DFT code", "known_error": "In our tests on 61 crystals, our DFT code and VASP agreed within 0.05 eV on a centre and 1 point on a share nine times in ten, but another choice of orbitals often changes a share by 10 to 60% of itself, and typically moves a centre by 0.1 eV, or by 0.3 for an early metal's d and 0.7 for a metal's p."}, "notes": ["Our DFT code projects the states on free atoms' orbitals, made orthogonal by Löwdin's method, and our own script averages over energy, so counts and shares are approximate.", "A shell's centre is the mean energy of the middle 80% of its filled states, over all its element's atoms, and its marks are the means around their 10% and 90% points. Its count includes its share of the bonds, so a formally empty shell has one too.", "Energies are from the Fermi level, and states are counted down to −12 eV, or −17 for Zr 4d. A shell may have gaps between its marks, so its centre is a mean and needn't be a level. Weight in a distant band can pull a mark far out, and the centre too.", "Densities of states are of both spins, and are converged to about 5%, except beside narrow peaks and in dips. Those at the Fermi level are averaged over about 0.1 eV, so beside a steep edge they take in its tail.", "The rest of the states lies in shells that aren't named, such as most elements' outer s, or in no orbital, as between the atoms. Most metals' empty p shells aren't projected on, so their neighbours' counts and shares take in part of that weight.", "These states are calculated without spin–orbit coupling, which would split Ir 5d."], "values": {"filled_shells": {"Zr 4d": {"electrons_per_atom": 2.9, "centre_eV": -2.54, "lower_mark_eV": -4.9, "upper_mark_eV": -0.3}, "Ir 5d": {"electrons_per_atom": 7.9, "centre_eV": -3.6, "lower_mark_eV": -4.8, "upper_mark_eV": -2.1}, "Pd 4d": {"electrons_per_atom": 9.2, "centre_eV": -3.79, "lower_mark_eV": -4.8, "upper_mark_eV": -2.3}}, "states_at_the_fermi_level_per_eV_per_atom": 0.93, "mean_states_per_eV_per_atom_in_ranges_from_the_fermi_level": {"−1.5 to 0 eV": 0.65, "−0.3 to 0 eV": 0.87, "0 to 0.3 eV": 0.99, "0 to 1.5 eV": 1.04}, "shares_at_the_fermi_level_percent": {"Zr 4d": 69, "Pd 4d": 13, "Ir 5d": 3, "the rest": 15}, "states_at_the_fermi_level_per_eV_per_atom_of_its_element": {"Zr 4d": 1.27, "Ir 5d": 0.32, "Pd 4d": 0.3}}, "structure": {"cell": {"a": 4.618, "b": 6.613, "c": 14.57}, "sites": [["Zr", "4g", 0, 0.2404, 0], ["Zr", "8l", 0, 0.2549, 0.3413], ["Ir", "2b", 0, 0.5, 0.5], ["Pd", "2c", 0.5, 0.5, 0], ["Pd", "4i", 0, 0, 0.1886], ["Pd", "4j", 0.5, 0, 0.3225]], "relaxed_in": "r²SCAN", "starting_structure": "a calculated one from the Alexandria database"}, "ground_state": {"method": "r²SCAN", "program": "our DFT code", "energy_above_hull_meV_per_atom": 85, "magnetic_order": "none"}, "notes_on_the_results": {"notes": ["Within 1.5 eV of the Fermi level the density of states, per eV and atom and averaged over about 0.1 eV, is highest (1.25) at +1.30 eV. Within 1.5 eV of the Fermi level it is lowest (0.40) at −1.20 eV."]}, "run_times": {"this_property": ["Our DFT code, r²SCAN single point with density of states (12 atoms, 8×8×8 k-mesh, 15×15×15 k-mesh for the density of states): 2.8 min on 16 vCPUs (Intel Xeon)."]}}